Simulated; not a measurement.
{"formula": "In2O3", "crystal": "In2O3", "space_group": "Ia-3", "property": "how much a point defect lowers the lattice thermal conductivity", "of": {"defect": "Ta on In's site", "site": "24d (0.2838, 0, 0.25)", "charge": 2, "unpaired_electrons": 0, "guest's_distance_from_that_site_in_r²SCAN_Å": 0.01, "masses_amu": {"Ta": 180.9, "In": 114.8}, "1e20_per_cm3_as_percent_of_the_atoms": 0.13}, "series": ["Defects on In's site in In2O3, at a charge of +2, as scatterers of heat", "Ta on In's site in In2O3, at each charge, as a scatterer of heat", "Ta on In's site in different crystals, at a charge of +2, as a scatterer of heat"], "method": {"programs": "VASP 6.6.1 for the forces, phono3py 4.13 for three-phonon scattering and the Boltzmann equation, FourPhonon 1.3 for four-phonon scattering, and our own scripts for the sum over the three lowest branches, isotope scattering (by Tamura's formula), relaxations, force constants and T-matrix", "steps": ["The defect's spin and starting structure were taken from a separate search of ours in VASP, among several structures. By that search's energies in r²SCAN, set against HSE06's band edges, this is its stable charge for Fermi levels from 0 to 2.51 eV above the valence-band top, in a gap of 2.61 eV.", "It was relaxed in r²SCAN in supercells of 80 and 160 sites, and from r²SCAN's structure in HSE06 and in PBEsol in 80, each at that method's own lattice constants, in a uniform background charge. Its distances and stretching constants are given for the large supercell in r²SCAN, and for the small one in the other two.", "In each of those, force constants were calculated for the guest and its first neighbours, and for any far-moved or spin-bearing atoms and their neighbours, by moves of ±0.02 Å, with symmetry used for equivalent atoms. In r²SCAN's small supercell that was done for the nearest 13 atoms, out to about the second neighbours, and every method takes the outer ones' part from there. HSE06 and PBEsol take the change from the small supercell to the large one from r²SCAN. Further out, to about 9 Å, the change in the force constants comes from the defect's strain and the pure crystal's third-order constants.", "Each phonon's rate of scattering is the T-matrix's, which holds to all orders for one defect in an endless crystal (after Mingo and others, 2010). It's averaged over the defect's orientations, multiplied by the concentration, and added to the phonon's other rates. A rate that is given for a frequency is a weighted mean over the phonons within about 12% of it, each scaled to it as the fourth power (or within about 20% and as the square, for the pure crystal's). So near a sharp resonance it can be far from the rate at that very frequency. Mass and bonds interfere, so their separate parts don't add up to the whole. A resonance here is a frequency at which one scattering channel's phase shift rises through an odd multiple of π/2, where that channel scatters as strongly as it can. It may be sharp or very broad, and is counted only if the shift goes on by at least 0.1π before it falls back. The shifts are found with the crystal's spectrum smoothed over about 0.2% of its highest frequency, so a resonance that needs a sharper feature of that spectrum, such as a flat band's edge, isn't counted. In 200 tests on coarser grids of frequencies and wavevectors, 96% gave the same result within 3%. In the others the lowest resonance moved by up to 60%, or was found on only one grid.", "The pure crystal was relaxed in each method, at 0 K and with no thermal expansion. HSE06's was relaxed in r²SCAN with the hybrid's change in the forces and stress added, as found in a supercell of 80 atoms.", "Its harmonic force constants come from moving each atom by ±0.02 Å, in r²SCAN in a supercell of 160 atoms. HSE06's and PBEsol's are those, plus the method's own difference from r²SCAN in 80 atoms. Each supercell has one k-point, away from Γ, and a cutoff of 420 eV. The dipoles' long-range part has VASP's Born charges in PBEsol, and the electronic permittivity in r²SCAN from our DFT code. It's multiplied by 1.06 in HSE06 and 0.88 in PBEsol, as fitted to their distant force constants.", "Its third- and fourth-order constants were fitted to the forces in small, randomly shaken supercells, in r²SCAN and in PBEsol. HSE06 has no fit of its own. It takes r²SCAN's, with the third order multiplied by 1.03, the ratio of the two methods' cubic forces in one shaken supercell.", "The conductivity is the lattice's alone, with three-phonon, four-phonon and natural isotope scattering, and is a mean over directions unless one is named. Relaxation times were summed over a mesh of 343 wavevectors, except in the three lowest branches, which our own script summed over 6,000 distinct ones that crowd towards Γ. There the three- and four-phonon rates are interpolated, with the three-phonon ones near Γ calculated on meshes two and four times as fine. For longer waves than were calculated, both are taken to fall as the square of the frequency. What the full solution of the Boltzmann equation adds to the relaxation times' result was taken from a mesh of 125 wavevectors, and the tunnelling between branches was added."], "known_error": "This method missed our pass mark against measurements at 300 K. For 11 impurities that give few free carriers, r²SCAN's added thermal resistivity is typically off by a factor of 1.6, either way, where the mark was 1.5. The worst three are off by 2.5 to 3, and the conductivity itself typically by 22%. Of 21 pairs of their samples that differ clearly, 15 are in the right order. A twelfth impurity gave no result. No oxide is in that check. It's much worse for dopants that give free carriers. For five in Si, 3C-SiC and GaN, the measured added resistivity is typically four times r²SCAN's, and can be far more, probably because the carriers' own scattering is left out. So these values aren't those of a crystal with that many free carriers. The change in the force constants is cut off beyond the nearest atoms, in every method alike. Against r²SCAN's own forces for a frozen sound wave, on ten dopants, that put the bonds' part of the scattering off by about 10% in the middle of the acoustic band, and by a typical factor of 1.5 (2.7 at worst) at the lowest frequencies tested, either way. Against published calculations of 12 defects, r²SCAN's added resistivity is within 40% for nine. For three shallow dopants it's about two to four times smaller than theirs, which we haven't explained."}, "results": {"r²SCAN": {"mean_conductivity_at_300_K_without_free_carriers_W_per_m_K": {"pure": 12.9, "1e17 per cm³": 12.9, "1e18 per cm³": 12.9, "1e19 per cm³": 12.7, "1e20 per cm³": 11.6, "1e21 per cm³": 7.8}, "defects_per_cm3_that_lower_it_by": {"a tenth": 1e+20, "half": "over 1e21"}, "with_1e20_defects_per_cm3": {"fall_at_300_K_percent": 10, "added_thermal_resistivity_at_300_K_m_K_per_kW": 8.7, "conductivity_at_300_K_with_part_of_the_scattering_W_per_m_K": {"the change of mass alone": 12.3, "the change of the bonds alone": 11.9}, "other_conductivities_W_per_m_K": {"at 200 K": {"pure": 22.4, "with_defects": 18.7}, "at 400 K": {"pure": 9.29, "with_defects": 8.63}, "at 600 K": {"pure": 6.12, "with_defects": 5.85}, "with boundaries that limit free paths to 20 nm, at 300 K": {"pure": 3.85, "with_defects": 3.51}, "with boundaries that limit free paths to 100 nm, at 300 K": {"pure": 6.41, "with_defects": 5.69}, "with boundaries that limit free paths to 1000 nm, at 300 K": {"pure": 10.1, "with_defects": 9.0}}, "below_which_half_of_the_heat_is_carried_by_relaxation_times_at_300_K": {"frequency_THz": {"pure": 1.6}, "free_path_nm": {"pure": 140}}, "mean_scattering_rates_of_phonons_at_300_K_per_ns": {"0.5 THz": {"by_the_defects": 0.021, "by_their_mass_alone": 0.0053, "by_their_bonds_alone": 0.016, "in_the_pure_crystal": 4.0}, "1 THz": {"by_the_defects": 0.35, "by_their_mass_alone": 0.093, "by_their_bonds_alone": 0.26, "in_the_pure_crystal": 14}, "1.5 THz": {"by_the_defects": 2.0, "by_their_mass_alone": 0.57, "by_their_bonds_alone": 1.4, "in_the_pure_crystal": 30}, "2 THz": {"by_the_defects": 8.2, "by_their_mass_alone": 2.6, "by_their_bonds_alone": 5.2, "in_the_pure_crystal": 52}, "3 THz": {"by_the_defects": 50, "by_their_mass_alone": 19, "by_their_bonds_alone": 38, "in_the_pure_crystal": 110}, "4 THz": {"by_the_defects": 58, "by_their_mass_alone": 23, "by_their_bonds_alone": 48, "in_the_pure_crystal": 190}}}, "lowest_resonance": "none up to 4.8 THz, below which over 90% of the pure crystal's heat is carried", "the_guest's_neighbours": [{"to": "2 O", "distance_Å": 1.96, "stretching_constant_eV_per_Å2": 11.0}, {"to": "2 O", "distance_Å": 1.97, "stretching_constant_eV_per_Å2": 10.4}, {"to": "2 O", "distance_Å": 2.13, "stretching_constant_eV_per_Å2": 2.8}], "In's_neighbours_in_the_pure_crystal": [{"to": "2 O", "distance_Å": 2.14, "stretching_constant_eV_per_Å2": 6.1}, {"to": "2 O", "distance_Å": 2.21, "stretching_constant_eV_per_Å2": 3.6}, {"to": "2 O", "distance_Å": 2.23, "stretching_constant_eV_per_Å2": 3.3}], "principal_stiffnesses_against_moving_that_atom_alone_eV_per_Å2": {"Ta": [28.7, 31.2, 32.6], "In in the pure crystal": [12.9, 16.6, 19.3]}}, "HSE06": {"mean_conductivity_at_300_K_without_free_carriers_W_per_m_K": {"pure": 12.3, "1e17 per cm³": 12.3, "1e18 per cm³": 12.3, "1e19 per cm³": 12.1, "1e20 per cm³": 11.1, "1e21 per cm³": 7.49}, "defects_per_cm3_that_lower_it_by": {"a tenth": 1e+20, "half": "over 1e21"}, "with_1e20_defects_per_cm3": {"fall_at_300_K_percent": 9.9, "added_thermal_resistivity_at_300_K_m_K_per_kW": 9.0, "conductivity_at_300_K_with_part_of_the_scattering_W_per_m_K": {"the change of mass alone": 11.8, "the change of the bonds alone": 11.4}, "other_conductivities_W_per_m_K": {"at 200 K": {"pure": 21.1, "with_defects": 17.8}, "at 400 K": {"pure": 8.93, "with_defects": 8.29}, "at 600 K": {"pure": 5.99, "with_defects": 5.72}, "with boundaries that limit free paths to 20 nm, at 300 K": {"pure": 3.85, "with_defects": 3.5}, "with boundaries that limit free paths to 100 nm, at 300 K": {"pure": 6.29, "with_defects": 5.58}, "with boundaries that limit free paths to 1000 nm, at 300 K": {"pure": 9.77, "with_defects": 8.67}}, "below_which_half_of_the_heat_is_carried_by_relaxation_times_at_300_K": {"frequency_THz": {"pure": 1.6}, "free_path_nm": {"pure": 130}}, "mean_scattering_rates_of_phonons_at_300_K_per_ns": {"0.5 THz": {"by_the_defects": 0.022, "by_their_mass_alone": 0.005, "by_their_bonds_alone": 0.017, "in_the_pure_crystal": 4.2}, "1 THz": {"by_the_defects": 0.36, "by_their_mass_alone": 0.087, "by_their_bonds_alone": 0.28, "in_the_pure_crystal": 14}, "1.5 THz": {"by_the_defects": 2.0, "by_their_mass_alone": 0.53, "by_their_bonds_alone": 1.5, "in_the_pure_crystal": 32}, "2 THz": {"by_the_defects": 8.0, "by_their_mass_alone": 2.4, "by_their_bonds_alone": 5.3, "in_the_pure_crystal": 55}, "3 THz": {"by_the_defects": 60, "by_their_mass_alone": 19, "by_their_bonds_alone": 47, "in_the_pure_crystal": 120}, "4 THz": {"by_the_defects": 65, "by_their_mass_alone": 22, "by_their_bonds_alone": 55, "in_the_pure_crystal": 210}}}, "lowest_resonance": "none up to 4.8 THz, below which over 90% of the pure crystal's heat is carried", "the_guest's_neighbours": [{"to": "2 O", "distance_Å": 1.95, "stretching_constant_eV_per_Å2": 10.9}, {"to": "2 O", "distance_Å": 1.97, "stretching_constant_eV_per_Å2": 10.2}, {"to": "2 O", "distance_Å": 2.12, "stretching_constant_eV_per_Å2": 2.8}], "In's_neighbours_in_the_pure_crystal": [{"to": "2 O", "distance_Å": 2.13, "stretching_constant_eV_per_Å2": 5.9}, {"to": "2 O", "distance_Å": 2.21, "stretching_constant_eV_per_Å2": 3.4}, {"to": "2 O", "distance_Å": 2.22, "stretching_constant_eV_per_Å2": 3.3}], "principal_stiffnesses_against_moving_that_atom_alone_eV_per_Å2": {"Ta": [29.7, 32.2, 33.8], "In in the pure crystal": [12.9, 16.7, 19.6]}}, "PBEsol": {"mean_conductivity_at_300_K_without_free_carriers_W_per_m_K": {"pure": 12.2, "1e17 per cm³": 12.2, "1e18 per cm³": 12.2, "1e19 per cm³": 12.0, "1e20 per cm³": 10.9, "1e21 per cm³": 7.24}, "defects_per_cm3_that_lower_it_by": {"a tenth": 9.2e+19, "half": "over 1e21"}, "with_1e20_defects_per_cm3": {"fall_at_300_K_percent": 11, "added_thermal_resistivity_at_300_K_m_K_per_kW": 9.8, "conductivity_at_300_K_with_part_of_the_scattering_W_per_m_K": {"the change of mass alone": 11.7, "the change of the bonds alone": 11.2}, "other_conductivities_W_per_m_K": {"at 200 K": {"pure": 21.1, "with_defects": 17.5}, "at 400 K": {"pure": 8.81, "with_defects": 8.13}, "at 600 K": {"pure": 5.85, "with_defects": 5.57}, "with boundaries that limit free paths to 20 nm, at 300 K": {"pure": 3.67, "with_defects": 3.33}, "with boundaries that limit free paths to 100 nm, at 300 K": {"pure": 6.1, "with_defects": 5.37}, "with boundaries that limit free paths to 1000 nm, at 300 K": {"pure": 9.62, "with_defects": 8.46}}, "below_which_half_of_the_heat_is_carried_by_relaxation_times_at_300_K": {"frequency_THz": {"pure": 1.5}, "free_path_nm": {"pure": 130}}, "mean_scattering_rates_of_phonons_at_300_K_per_ns": {"0.5 THz": {"by_the_defects": 0.028, "by_their_mass_alone": 0.0058, "by_their_bonds_alone": 0.022, "in_the_pure_crystal": 4.2}, "1 THz": {"by_the_defects": 0.45, "by_their_mass_alone": 0.1, "by_their_bonds_alone": 0.34, "in_the_pure_crystal": 14}, "1.5 THz": {"by_the_defects": 2.5, "by_their_mass_alone": 0.65, "by_their_bonds_alone": 1.8, "in_the_pure_crystal": 31}, "2 THz": {"by_the_defects": 11, "by_their_mass_alone": 3.1, "by_their_bonds_alone": 6.9, "in_the_pure_crystal": 56}, "3 THz": {"by_the_defects": 60, "by_their_mass_alone": 21, "by_their_bonds_alone": 46, "in_the_pure_crystal": 120}, "4 THz": {"by_the_defects": 62, "by_their_mass_alone": 22, "by_their_bonds_alone": 53, "in_the_pure_crystal": 190}}}, "lowest_resonance": "none up to 4.6 THz, below which over 90% of the pure crystal's heat is carried", "the_guest's_neighbours": [{"to": "4 O", "distance_Å": 1.97, "stretching_constant_eV_per_Å2": 10.3}, {"to": "2 O", "distance_Å": 2.13, "stretching_constant_eV_per_Å2": 3.0}], "In's_neighbours_in_the_pure_crystal": [{"to": "2 O", "distance_Å": 2.14, "stretching_constant_eV_per_Å2": 5.8}, {"to": "2 O", "distance_Å": 2.21, "stretching_constant_eV_per_Å2": 3.5}, {"to": "2 O", "distance_Å": 2.23, "stretching_constant_eV_per_Å2": 3.3}], "principal_stiffnesses_against_moving_that_atom_alone_eV_per_Å2": {"Ta": [27.4, 29.9, 31.5], "In in the pure crystal": [12.3, 15.7, 18.3]}}}, "agreement": "At 300 K, 1e20 of these defects per cm³ lower the mean conductivity by 10% in r²SCAN, 9.9% in HSE06 and 11% in PBEsol. So the methods agree closely on the added resistivity, whose largest value is 1.13 times the smallest. Beside that of the In that it replaces, the guest's mean stiffness is 89% higher in r²SCAN, 94% higher in HSE06 and 92% higher in PBEsol. In every method the change of the bonds alone scatters more than that of mass. None of them has a resonance in the range that was searched.", "structure": {"host": {"cell_in_Å": {"r²SCAN": {"a": 10.176}, "HSE06": {"a": 10.151}, "PBEsol": {"a": 10.17}}, "sites_in_r²SCAN": [["In", "8a", 0.0, 0.0, 0.0], ["In", "24d", 0.2838, 0.0, 0.25], ["O", "48e", 0.0954, 0.1402, 0.6321]], "starting_structure": "a measured one from the Crystallography Open Database"}, "the_guest's_place_in_r²SCAN_as_fractions_of_the_cell": [0.282, 0.0, 0.25], "nearby_atoms_in_r²SCAN_in_Å_from_the_guest_with_x_along_a_and_y_in_the_plane_of_a_and_b": [["Ta", 0.0, 0.0, 0.0], ["O", -1.44, 0.87, 1.01], ["O", -1.43, -0.87, -1.01], ["O", 0.64, 1.21, -1.42], ["O", 0.64, -1.21, 1.42], ["O", 1.18, -1.37, -1.13], ["O", 1.18, 1.37, 1.13], ["In", 2.24, -0.02, -2.56], ["In", 2.24, 0.02, 2.56], ["In", -0.32, 2.22, 2.58], ["In", 2.24, 2.57, -0.32], ["In", 2.24, -2.57, 0.32], ["In", -0.32, -2.22, -2.58]]}, "notes": {"on all the methods": ["These values are for this defect alone, spread at random, with no clusters or precipitates. The higher concentrations may be far more than the crystal can dissolve.", "A charged defect comes with free carriers or with other defects that balance its charge, and their own scattering is left out, as is any heat that carriers conduct. For a shallow dopant, the free carriers can scatter more than the dopant does.", "The charge's pull on the ions is included only within the supercell. In 16 tests in r²SCAN, carrying it on to 11 Å by Coulomb's law typically raised the added resistivity by about 10% (from −4 to +21%), so it's probably a little low here, unless other charges screen that pull. The rates at the lowest frequencies typically rose by half, and at most nearly threefold, while some others fell. In 56 more tests it moved the lowest resonance by over 10% in about a tenth, and at most by a factor of two.", "Spin–orbit coupling is left out.", "In r²SCAN, the added resistivity at 1e20 per cm³ changes by 3% without the finest mesh of wavevectors, by relaxation times, and by 2.3% if the second neighbours' own force constants come from the strain alone.", "The pure crystal's own force constants and scattering rates were calculated once beforehand, in 3,267 core-hours, which the runs below leave out.", "VASP prints its BRMIX warning once in a charged cell's first, rough run, since that starts from neutral atoms' density. That one is harmless."]}, "run_times": ["r²SCAN relaxation in VASP (80 atoms): 564 s on 16 vCPUs (Intel Xeon).", "r²SCAN force constants in VASP, 3 runs (80 atoms): 1,020 to 2,113 s each on 16 vCPUs (AMD EPYC, Intel Xeon).", "the change in the force constants, and the supercell's stability, 4 runs: 1 to 3 s each on 4 vCPUs (AMD EPYC, Intel Xeon).", "r²SCAN relaxation in VASP (160 atoms): 1,573 s on 32 vCPUs (Intel Xeon).", "r²SCAN force constants in VASP, 4 runs (160 atoms): 2,739 to 4,157 s each on 32 vCPUs (AMD EPYC, Intel Xeon).", "the T-matrix, and the Boltzmann equation in phono3py, 3 runs: 261 to 317 s each on 16 vCPUs (AMD EPYC, Intel Xeon).", "the scattering's phase shifts, for any resonances, 3 runs: 90 to 114 s each on 16 vCPUs (AMD EPYC).", "HSE06 relaxation in VASP (80 atoms): 854 s on 32 vCPUs (AMD EPYC).", "HSE06 force constants in VASP, 4 runs (80 atoms): 1,389 to 2,076 s each on 32 vCPUs (AMD EPYC, Intel Xeon).", "PBEsol relaxation in VASP (80 atoms): 168 s on 16 vCPUs (Intel Xeon).", "PBEsol force constants in VASP (80 atoms): 2,233 s on 16 vCPUs (AMD EPYC)."]}